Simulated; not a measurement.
{"formula": "Ti4C3Sb", "space_group": "P6_3/mmc", "property": "relaxed structure and formation energy", "method": {"name": "r²SCAN", "program": "dft", "known_error": "On alloys and other crystals with few anions or none in our tests, it missed measured formation enthalpies by 0.05 eV per atom and volumes by 1.5% on average. Its competing phases and elements may have used any of our builds. Put on one zero, their energies agreed within 0.13 meV per atom in nine of ten, but about one magnetic run in fifty ended in another state."}, "notes": ["A learned potential took the relaxation's first steps, and DFT finished it. No distortion of lower symmetry was looked for, except any that an order of spins or orbitals brings, so the crystal may be unstable against one.", "The values with spin–orbit coupling rest on a further run, with no atom moved. All the others leave it out.", "The hull is built from a list of measured and predicted phases of these elements, in the same method. Most of those were relaxed by a learned potential and then loosely by DFT, which in a few left the potential's cell as it was.", "In our tests the cohesive energies of 22 transition metals missed by 0.4 eV per atom on average, and a compound carries its elements' errors in proportion.", "The states at the Fermi level are averaged over about 0.1 eV.", "A label such as Ti1 counts that element's sites, in the structure's order.", "The formation energy is relative to ω-Ti (lower in r²SCAN than its usual form), graphite and rhombohedral Sb.", "Our list of phases has no other structure of this formula, so none was compared."], "structure": {"cell": {"a": 3.145, "c": 23.22}, "sites": [["Ti", "4e", 0, 0, 0.1533], ["Ti", "4f", "1/3", "2/3", 0.0512], ["C", "2a", 0, 0, 0], ["C", "4f", "1/3", "2/3", 0.6082], ["Sb", "2c", "1/3", "2/3", 0.25]], "relaxed_in": "r²SCAN", "before_relaxation": {"source": "a calculated one from the Open Quantum Materials Database", "space_group": "P6_3/mmc", "cell": {"a": 3.15, "c": 23.269}, "sites": [["Ti", "4e", 0, 0, 0.1532], ["Ti", "4f", "1/3", "2/3", 0.0513], ["C", "2a", 0, 0, 0], ["C", "4f", "1/3", "2/3", 0.6078], ["Sb", "2c", "1/3", "2/3", 0.25]]}}, "values": {"formation_energy_eV_per_atom": -0.88, "energy_above_hull_meV_per_atom": 4, "cohesive_energy_eV_per_atom": 6.4, "band_gap_eV": 0.0, "states_at_fermi_level_per_eV_per_atom": 0.27, "unenhanced_sommerfeld_coefficient_mJ_per_K2_per_mol_of_atoms": 0.64, "density_g_per_cm3": 5.83, "volume_Å3_per_atom": 12.43, "magnetic_order": "none", "formation_energy_with_spin_orbit_eV_per_atom": -0.88, "band_gap_with_spin_orbit_eV": 0.0, "states_at_fermi_level_with_spin_orbit_per_eV_per_atom": 0.27, "dimensions_of_bonding": 3, "is_polar": false, "nearest_neighbours_Å": {"Ti–C": 2.1, "Ti–Sb": 2.89}, "neighbours": {"Ti1": "3 C at 2.10 Å, 3 Sb at 2.89 Å and 9 Ti (3 at 2.99 and 6 at 3.14 Å)", "Ti2": "6 C (3 at 2.17 and 3 at 2.25 Å) and 12 Ti (6 at 2.99 and 6 at 3.14 Å) [TiC₆ octahedron]", "C1": "6 Ti at 2.17 Å", "C2": "6 Ti (3 at 2.10 and 3 at 2.25 Å)", "Sb": "6 Ti at 2.89 Å and 6 Sb at 3.14 Å [anticuboctahedron]"}, "lowest_mixture_of_other_formulas": [{"formula": "Ti3C2Sb", "space_group": "P6_3/mmc", "share_of_atoms": 0.75, "formation_energy_eV_per_atom": -0.852, "structure_is_from": "OQMD"}, {"formula": "TiC", "space_group": "Fm-3m", "share_of_atoms": 0.25, "formation_energy_eV_per_atom": -0.98, "structure_is_from": "the Materials Project"}], "energy_above_that_mixture_meV_per_atom": 4}, "notes_on_the_results": {"notes": ["Through its 3 C, Ti1 shares edges with 3 Ti, and corners with 9 Ti (Ti–C–Ti 97 to 174°). Through its 6 C, Ti2 shares edges with 12 Ti, and corners with 6 Ti (Ti–C–Ti 174 to 180°). That count leaves out Sb.", "No lower state came from starting with parallel or opposed spins.", "Its electrons could fill whole bands, but these overlap the next by at least 1.04 eV."]}, "run_times": {"relaxation_and_ground_state": ["The learned potential PET-MAD, first guess at the structure, which DFT may not use (16 atoms): 15 s on 4 vCPUs (AMD EPYC).", "r²SCAN single point, 8 runs (16 atoms): from 10 s (49 k-points, spin-polarised) to 30 s (242 k-points, spin-polarised, light settings) on 4 vCPUs (AMD EPYC), summing to 2.4 min.", "r²SCAN single point, 4 runs: from 7 s (16 atoms, 768 k-points) to 30 s (32 atoms, 144 k-points, spin-polarised, light settings) on 16 vCPUs (AMD EPYC), summing to 71 s.", "r²SCAN relaxation (16 atoms, 288 k-points, 5 steps): 12 s on 16 vCPUs (AMD EPYC).", "r²SCAN single point with band energies (16 atoms, 294 k-points, bands at 116 k-points): 10 s on 16 vCPUs (AMD EPYC).", "r²SCAN single point with density of states (16 atoms, 162 k-points, 1,296-point k-mesh for the density of states): 10 s on 16 vCPUs (AMD EPYC).", "r²SCAN+SOC single point with density of states (16 atoms, 162 k-points, 1,296-point k-mesh for the density of states): 24 s on 16 vCPUs (AMD EPYC).", "Together these used 45 vCPU-minutes."]}}